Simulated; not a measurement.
{"formula": "AgHgPS4", "space_group": "Pc", "property": "effective masses", "method": {"name": "r²SCAN without spin–orbit coupling or phonons, as the bare bands' conductivity masses, averaged over each edge's carriers at 300 K", "program": "The DFT code and BoltzTraP2 26.3.1", "known_error": "In our tests against HSE06 with spin–orbit coupling, r²SCAN's mean masses were 8% off for the electrons of 12 semiconductors and 13% off for the holes of nine, which were mostly too light."}, "notes": ["A carrier's mass is the harmonic mean over directions.", "The distance to the next band is the least at one k-point, among the states within 0.1 eV of the edge.", "Coordinates of k are in the reciprocal axes of the conventional cell.", "The remaining notes are on the crystal's structure and ground state.", "r²SCAN puts Cu's and Ag's filled d levels too high, so such a compound's gap is typically 0.6 to 1.1 eV too narrow, and can close."], "values": {"electron_mass_mₑ": 0.34, "electron_masses_by_direction_mₑ": {"at 12° from a": 0.29, "at 12° from the normal to the ab plane": 0.33, "along b": 0.41}, "electron_density_of_states_mass_mₑ": 0.32, "effective_density_of_conduction_states_at_300_K_per_cm3": 4.6e+18, "conduction_bottom_at": "Γ", "distance_to_the_next_conduction_band_eV": 0.29, "hole_mass_mₑ": 1.0, "hole_masses_by_direction_mₑ": {"at 5° from the normal to the ab plane": 0.72, "along b": 1.0, "at 5° from a": 1.6}, "hole_density_of_states_mass_mₑ": 1.0, "effective_density_of_valence_states_at_300_K_per_cm3": 2.6e+19, "valence_top_at": "zone-boundary point k = (0, 0.5, 0)", "distance_to_the_next_valence_band_eV": 0.29}, "structure": {"cell": {"a": 6.32, "b": 6.486, "c": 9.835, "beta": 129.13}, "sites": [["Ag", "2a", 0, 0.1379, 0], ["Hg", "2a", 0.2457, 0.3156, 0.745], ["P", "2a", 0.49, 0.1839, 0.4963], ["S", "2a", 0.1302, 0.3091, 0.2832], ["S", "2a", 0.4294, 0.1193, 0.0261], ["S", "2a", 0.6225, 0.3478, 0.7172], ["S", "2a", 0.7762, 0.2148, 0.4602]], "relaxed_in": "r²SCAN", "starting_structure": "a calculated one from the Open Quantum Materials Database"}, "ground_state": {"method": "r²SCAN", "program": "dft", "energy_above_hull_meV_per_atom": 0, "magnetic_order": "none"}, "run_times": {"this_property": ["r²SCAN single point with band energies, 6 runs (14 atoms, 36 k-points): from 12 s (bands at 53 k-points) to 31 s (bands at 320 k-points) on 16 vCPUs (AMD EPYC), summing to 2.4 min.", "BoltzTraP2, band interpolation and Boltzmann transport (14 atoms, 6 bands, 669 irreducible k-points): 23 s on 4 vCPUs (Intel Xeon).", "Together these used 39 vCPU-minutes."]}}